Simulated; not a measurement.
{"formula": "Pr9Ga4", "space_group": "I4/m", "property": "Bader charges", "method": {"name": "r²SCAN, with Bader's analysis of the density", "program": "our DFT code", "known_error": "In our tests on ten compounds of lanthanides with 4f in the core, our DFT code's charge on the lanthanide was 0.03 to 0.08 e higher than VASP's, and no other element's differed by more."}, "notes": ["Sites are numbered by element in the order of the structure's list, and are given only where an element's atoms differ by 0.05 e or more.", "A Bader charge is not an oxidation state: in a salt it's usually smaller, and in an alloy it also counts how the atoms share the space.", "Our own script averages the atoms' charges, and gives any maximum of the density on a bond between two like atoms of a non-metal or metalloid to those atoms.", "Electrons between the atoms, as in an electride, count as an atom's unless the density has a maximum there.", "The remaining notes are on the crystal's structure and ground state.", "Pr is calculated as trivalent, with its 4f electrons held in the core, so their moment and levels are left out. Its PAW file is pslibrary's, regenerated with an added f projector that was set by agreement with VASP."], "structure": {"cell": {"a": 12.21, "c": 5.225}, "sites": [["Pr", "2a", 0, 0, 0], ["Pr", "8h", 0.0928, 0.3698, 0], ["Pr", "8h", 0.3149, 0.6141, 0], ["Ga", "8h", 0.1137, 0.7695, 0]], "relaxed_in": "r²SCAN", "starting_structure": "a calculated one from the Materials Project"}, "values": {"mean_charges_e": {"Pr": 0.82, "Ga": -1.81}, "charges_of_unlike_sites_e": {"Pr1": 0.75, "Pr2": 0.78, "Pr3": 0.87}, "mean_basin_volumes_Å3": {"Pr": 28.2, "Ga": 33.7}, "electrons_outside_the_atoms_per_formula_unit": 0.08}, "ground_state": {"method": "r²SCAN", "program": "our DFT code", "energy_above_hull_meV_per_atom": 4, "magnetic_order_without_4f_moments": "none"}, "notes_on_the_results": {"notes": ["The density has maxima away from the nuclei, whose 0.08 electrons per formula unit belong to no atom."]}, "run_times": {"this_property": ["Our DFT code, r²SCAN single point with Bader charges (13 atoms, 320 k-points): 25 s on 16 vCPUs (AMD EPYC)."]}}